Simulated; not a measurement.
{"formula": "NaEuMnH6", "space_group": "F-43m", "property": "band gap", "method": {"name": "HSE06, without phonons or spin–orbit coupling", "program": "our DFT code", "known_error": "In our tests on three rock-salt chalcogenides of divalent europium, HSE06's gap was 1 to 1.5 eV narrower than the measured one, and we have no test on its other compounds."}, "notes": ["The least direct gap is taken within one spin.", "With divalent europium this gap depends on the code: VASP's is usually about 0.3 eV narrower than our DFT code's.", "HSE06 can hold up moments and open a false gap in a compound that is really a metal, as many with one d electron or a mixed valence are.", "HSE06 with spin–orbit coupling isn't set up here for magnets.", "The remaining notes are on the crystal's structure and ground state.", "r²SCAN can make the volume of a compound of divalent Eu 5% too small.", "r²SCAN puts europium's filled 4f states too high, so the real gap may be much wider than r²SCAN's.", "r²SCAN can choose the wrong magnetic order, or give one to a crystal that really has none."], "caution": "The crystal's structure or ground state is in some doubt; see the notes after the results.", "values": {"band_gap_eV": 1.37, "gap_type": "indirect", "valence_top_at": "W", "conduction_bottom_at": "X", "least_direct_gap_eV": 1.4, "least_direct_gap_at": "X", "band_gap_with_spin_orbit_eV": null}, "structure": {"cell": {"a": 7.212}, "sites": [["Na", "4a", 0, 0, 0], ["Eu", "4b", 0.5, 0.5, 0.5], ["Mn", "4c", 0.25, 0.25, 0.25], ["H", "24g", 0.0224, 0.25, 0.25]], "relaxed_in": "r²SCAN", "starting_structure": "a calculated one, made by putting other elements into a structure from the Materials Project or the Crystallography Open Database and relaxing it with the learned potential PET-OMat"}, "ground_state": {"method": "r²SCAN", "program": "our DFT code", "energy_above_hull_meV_per_atom": 0, "band_gap_eV": 0.1, "magnetic_order": "ferrimagnetic"}, "notes_on_the_results": {"notes": ["Both edges belong to the majority spin.", "The remaining notes are on the crystal's structure and ground state.", "A distortion to a lower symmetry strains the crystal by up to 1.0% and shifts atoms by up to 0.03 Å, which is averaged out in the structure that is given."]}, "run_times": {"this_property": ["Our DFT code, HSE06 single point with band energies (9 atoms, 4×4×4 k-mesh, bands at 1 k-point, spin-polarised): 7 s on 16 vCPUs (AMD EPYC)."]}}